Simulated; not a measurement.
{"formula": "Cs2Li2SrBr6", "space_group": "C2/m", "property": "orbital make-up of the electronic states", "method": {"name": "r²SCAN+rVV10, with Löwdin's projections of the states", "program": "our DFT code", "known_error": "In our tests on 61 crystals, our DFT code and VASP agreed within 0.05 eV on a centre and 1 point on a share nine times in ten, but another choice of orbitals often changes a share by 10 to 60% of itself, and typically moves a centre by 0.1 eV, or by 0.3 for an early metal's d and 0.7 for a metal's p."}, "notes": ["Our DFT code projects the states on free atoms' orbitals, made orthogonal by Löwdin's method, and our own script averages over energy, so counts and shares are approximate.", "A shell's centre is the mean energy of the middle 80% of its filled states, over all its element's atoms, and its marks are the means around their 10% and 90% points. Its count includes its share of the bonds, so a formally empty shell has one too.", "Energies are from the valence-band top, and states are counted down to −17 eV. A shell may have gaps between its marks, so its centre is a mean and needn't be a level. Weight in a distant band can pull a mark far out, and the centre too.", "The shares of the highest filled and the lowest empty state are means over any states that are degenerate with them. Those within 0.3 eV can differ, since a flatter band nearby can outweigh that state.", "The empty d shell of Sr is projected on for the shares, and not for the counts.", "The empty d shell of Cs isn't projected on, so the other atoms' shares take in part of that weight.", "The d shell of Sr is wide enough to take in part of the neighbours' states, so its weight in the filled states can be too high.", "These states are calculated without spin–orbit coupling, which would split Br 4p and Cs 5p.", "The remaining notes are on the crystal's structure and ground state.", "The gap of a halide in r²SCAN+rVV10 is typically 25 to 35% too narrow, by our tests."], "caution": "Some of these results are doubtful; see the notes after them.", "values": {"filled_shells": {"Cs 5p": {"electrons_per_atom": 6.0, "centre_eV": -6.46, "lower_mark_eV": -6.5, "upper_mark_eV": -6.4}, "Br 4p": {"electrons_per_atom": 5.8, "centre_eV": -0.89, "lower_mark_eV": -1.7, "upper_mark_eV": -0.3}}, "shares_within_0.3_eV_of_the_valence_band_top_percent": {"Br 4p": 99, "the rest": 1}, "shares_within_0.3_eV_of_the_conduction_band_bottom_percent": {"Sr 4d": 3, "Br 4p": 3, "the rest": 94}, "shares_of_the_highest_filled_state_percent": {"Br 4p": 99, "the rest": 1}, "shares_of_the_lowest_empty_state_percent": {"Sr 4d": 2, "Br 4p": 1, "the rest": 97}}, "structure": {"cell": {"a": 13.774, "b": 7.915, "c": 8.275, "beta": 117.2}, "sites": [["Cs", "4i", 0.2195, 0, 0.6883], ["Li", "4i", 0.4366, 0, 0.2623], ["Sr", "2a", 0, 0, 0], ["Br", "4i", 0.2437, 0, 0.1463], ["Br", "8j", 0.0432, 0.2512, 0.2989]], "relaxed_in": "r²SCAN+rVV10", "starting_structure": "a calculated one from the Alexandria database"}, "ground_state": {"method": "r²SCAN+rVV10", "program": "our DFT code", "energy_above_hull_meV_per_atom": 63, "magnetic_order": "none"}, "notes_on_the_results": {"notes": ["The highest energy at which Cs 5p holds most of the states is −6.39 eV, and the next band begins 4.20 eV above that.", "The rest of the states lies in shells that aren't named, such as most elements' outer s, or in no orbital, as between the atoms. At the conduction-band bottom it is so large that the named shells are a poor description. Most metals' empty p shells aren't projected on, so their neighbours' counts and shares take in part of that weight."]}, "run_times": {"this_property": ["Our DFT code, r²SCAN+rVV10 single point with density of states, 2 runs (11 atoms, 4×4×4 k-mesh, 648-point k-mesh for the density of states): 43 to 68 s each on 16 vCPUs (Intel Xeon).", "Of these, the runs added for the analysis of the shells (methods run: r²SCAN+rVV10) used 18 vCPU-minutes.", "Of these, the runs added for the analysis of the band edges (methods run: r²SCAN+rVV10) used 11 vCPU-minutes.", "A calculation may also rest on runs that weren't added for it."]}}